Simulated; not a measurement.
{"formula": "La2LuRhO6", "space_group": "P2_1/c", "property": "relaxed structure and formation energy", "method": {"name": "r²SCAN", "program": "dft", "known_error": "On oxides and halides in our tests, it missed measured formation enthalpies by 0.07 eV per atom and volumes by 1% on average. Its competing phases and elements may have used any of our builds. Put on one zero, their energies agreed within 0.13 meV per atom in nine of ten, but about one magnetic run in fifty ended in another state."}, "notes": ["A learned potential took the relaxation's first steps, and DFT finished it. No distortion of lower symmetry was looked for, except any that an order of spins or orbitals brings, so the crystal may be unstable against one.", "The hull is built from a list of measured and predicted phases of these elements, in the same method. Most of those were relaxed by a learned potential and then loosely by DFT, which in a few left the potential's cell as it was.", "In our tests the cohesive energies of 22 transition metals missed by 0.4 eV per atom on average, and a compound carries its elements' errors in proportion.", "A label such as O1 counts that element's sites, in the structure's order.", "The formation energy is relative to double hcp La, hcp Lu (ferromagnetic in r²SCAN, unlike the real metal; the moments lower that metal by about 25 meV per Lu atom), fcc Rh and O₂ molecules.", "Our list of phases has no other structure of this formula, so none was compared.", "In our tests on compounds of Rh, Ir, Pd, Pt or Au with oxygen or a halogen, the gap in r²SCAN was typically 30 to 50% narrower than HSE06's, which may itself be too wide."], "structure": {"cell": {"a": 5.683, "b": 5.847, "c": 9.839, "beta": 124.5}, "sites": [["La", "4e", 0.2653, 0.0516, 0.751], ["Lu", "2a", 0, 0, 0], ["Rh", "2d", 0.5, 0, 0.5], ["O", "4e", 0.1564, 0.0334, 0.2579], ["O", "4e", 0.2615, 0.6983, 0.0531], ["O", "4e", 0.3597, 0.2088, 0.0529]], "relaxed_in": "r²SCAN", "before_relaxation": {"source": "a guess, made by putting other elements into another crystal's structure, and relaxing or resizing it with learned potentials", "space_group": "P2_1/c", "cell": {"a": 5.674, "b": 5.822, "c": 9.819, "beta": 124.53}, "sites": [["La", "4e", 0.2656, 0.0516, 0.7511], ["Lu", "2a", 0, 0, 0], ["Rh", "2d", 0.5, 0, 0.5], ["O", "4e", 0.1593, 0.03, 0.2579], ["O", "4e", 0.2601, 0.6982, 0.0513], ["O", "4e", 0.3581, 0.2099, 0.0522]]}}, "values": {"formation_energy_eV_per_atom": -3.074, "energy_above_hull_meV_per_atom": 12, "cohesive_energy_eV_per_atom": 6.54, "band_gap_eV": 2.13, "gap_is_direct": false, "least_direct_gap_eV": 2.3, "density_g_per_cm3": 8.03, "volume_Å3_per_atom": 13.47, "magnetic_order": "none", "dimensions_of_bonding": 3, "is_polar": false, "nearest_neighbours_Å": {"Rh–O": 2.06, "Lu–O": 2.17, "La–O": 2.4}, "neighbours": {"La": "8 O at 2.40 to 2.92 Å [1 more O at 3.37 Å]", "Lu": "6 O (4 at 2.17 and 2 at 2.18 Å) [LuO₆ octahedron]", "Rh": "6 O (4 at 2.06 and 2 at 2.07 Å) [RhO₆ octahedron]", "O1": "1 Rh at 2.06 Å, 1 Lu at 2.17 Å and 2 La at 2.40 and 2.51 Å", "O2": "1 Rh at 2.06 Å, 1 Lu at 2.17 Å and 3 La (1 at 2.42, 1 at 2.69 and 1 at 2.92 Å)", "O3": "1 Rh at 2.07 Å, 1 Lu at 2.18 Å and 3 La (1 at 2.43, 1 at 2.69 and 1 at 2.86 Å)"}, "shortest_distances_of_other_pairs_Å": {"La–Rh": 3.31, "La–Lu": 3.32, "La–La": 3.96}, "lowest_mixture_of_other_formulas": [{"formula": "LaLuO3", "space_group": "Pnma", "share_of_atoms": 0.5, "formation_energy_eV_per_atom": -3.783, "structure_is_from": "the Materials Project"}, {"formula": "LaRhO3", "space_group": "Pnma", "share_of_atoms": 0.5, "formation_energy_eV_per_atom": -2.389, "structure_is_from": "the Materials Project"}], "energy_above_that_mixture_meV_per_atom": 12}, "notes_on_the_results": {"notes": ["Through its 8 O, La shares faces with 1 Lu and 1 Rh, edges with 4 La, 2 Lu and 2 Rh, and corners with 6 La, 1 Lu and 1 Rh. Through its 6 O, Lu shares faces with 2 La, edges with 4 La, and corners with 2 La and 6 Rh. Through its 6 O, Rh shares faces with 2 La, edges with 4 La, and corners with 2 La and 6 Lu.", "The relaxed crystal is itself among the listed phases, one built by analogy with a form of La₂MgRhO₆.", "No moments survive from a start with parallel spins.", "The band gap is indirect, from the zone-boundary point k = (0.5, 0, 0) to Γ. The least direct gap lies at Γ. Here k is in the reciprocal axes of the conventional cell."]}, "run_times": {"relaxation_and_ground_state": ["The learned potential PET-MAD, first guess at the structure, which DFT may not use (20 atoms): 9 s on 4 vCPUs (AMD EPYC).", "r²SCAN single point (20 atoms, 36 k-points, spin-polarised): 37 s on 4 vCPUs (Intel Xeon).", "r²SCAN single point (20 atoms, 150 k-points): 18 s on 16 vCPUs (Intel Xeon).", "r²SCAN relaxation (20 atoms, 36 k-points, 5 steps): 12 s on 16 vCPUs (Intel Xeon).", "r²SCAN single point with band energies, 2 runs (20 atoms, 36 k-points): 12 s (bands at 56 k-points) and 22 s (bands at 97 k-points) on 16 vCPUs (Intel Xeon).", "r²SCAN single point with band energies (20 atoms, 36 k-points, bands at 10 k-points): 24 s on 4 vCPUs (Intel Xeon).", "Together these used 22 vCPU-minutes."]}}